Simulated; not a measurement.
{"series": "A free film of polar orthorhombic (Pca2₁) Hf0.5Zr0.5O2 with (001) faces, 6 layers of cations thick, in a 1×2 cell, at its crystal's own lattice, with n × (OH⁻ added on the polarisation's positive face and H⁺ added on its negative one) in the cell", "what_changes": "the number n", "about": "These values are gathered from the members' own records, and the series may have further members that aren't given here. A pair of members is compared in the methods that have both. The methods disagree on it if two put it in opposite orders, each by more than any stated margin, and it's otherwise too close to tell if one is within that margin. Signs are counted likewise. A percentage is null where the mean size is within the margin. Agreement between methods doesn't show that they're right.", "quantities": [{"quantity": "the film's energy over the compound's usual crystal, against free H2O at 0 K, in meV per cation", "methods_and_checks": ["Single points, in VASP unless another code is named, on r²SCAN+rVV10 structures that the learned potential PET-MAD searched, at 0 K with static nuclei. One-shot HSE06 is HSE06's energy and levels on r²SCAN+rVV10's orbitals, without self-consistency. It hasn't been checked against measurements. A search with twice the effort, from another seed, found a lower form, by over 0.02 J/m², in 3 of 34 films with an ending or moved ions that keep their phase. The largest gain was 0.09 J/m², or 8% of their mean surface energy. The records give the forms so found, but a film with no such start may have missed as much."], "members": [{"member": "n = 1", "note": "Its faces have over 11 μC/cm² of uncancelled charge.", "r²SCAN+rVV10": 523.8, "r²SCAN": 472.5, "PBEsol": 447.4, "LDA": 491.9, "one-shot HSE06": 450.9, "HSE06": 449.8}, {"member": "n = 2", "r²SCAN+rVV10": 420.3, "r²SCAN": 382.2, "PBEsol": 364.8, "LDA": 387.6, "one-shot HSE06": 375.6, "HSE06": 375.0}, {"member": "n = 3", "note": "Its faces have over 11 μC/cm² of uncancelled charge. It seems to have split into two opposed polar domains, so no shift is given.", "r²SCAN+rVV10": 312.2, "r²SCAN": 277.9, "PBEsol": 261.6, "LDA": 267.2, "one-shot HSE06": 277.6, "HSE06": 277.0}], "agreement": {"margin": 3.0, "all methods": {"on_each_member's_sign": {"agree": 3, "disagree": 0}, "on_each_pair's_order": {"agree": 3, "disagree": 0}}, "r²SCAN against r²SCAN+rVV10": {"on_each_member's_sign": {"agree": 3, "disagree": 0}, "on_each_pair's_order": {"agree": 3, "disagree": 0}, "mean_difference": -41.2, "mean_absolute_difference_as_percent_of_the_mean_size": 9.8, "mean_absolute_difference_in_changes_between_members_as_percent_of_their_mean_size": 8.0}, "PBEsol against r²SCAN+rVV10": {"on_each_member's_sign": {"agree": 3, "disagree": 0}, "on_each_pair's_order": {"agree": 3, "disagree": 0}, "mean_difference": -60.8, "mean_absolute_difference_as_percent_of_the_mean_size": 14.5, "mean_absolute_difference_in_changes_between_members_as_percent_of_their_mean_size": 12.2}, "LDA against r²SCAN+rVV10": {"on_each_member's_sign": {"agree": 3, "disagree": 0}, "on_each_pair's_order": {"agree": 3, "disagree": 0}, "mean_difference": -36.5, "mean_absolute_difference_as_percent_of_the_mean_size": 8.7, "mean_absolute_difference_in_changes_between_members_as_percent_of_their_mean_size": 6.2}, "one-shot HSE06 against r²SCAN+rVV10": {"on_each_member's_sign": {"agree": 3, "disagree": 0}, "on_each_pair's_order": {"agree": 3, "disagree": 0}, "mean_difference": -50.7, "mean_absolute_difference_as_percent_of_the_mean_size": 12.1, "mean_absolute_difference_in_changes_between_members_as_percent_of_their_mean_size": 18.1}, "HSE06 against r²SCAN+rVV10": {"on_each_member's_sign": {"agree": 3, "disagree": 0}, "on_each_pair's_order": {"agree": 3, "disagree": 0}, "mean_difference": -51.5, "mean_absolute_difference_as_percent_of_the_mean_size": 12.3, "mean_absolute_difference_in_changes_between_members_as_percent_of_their_mean_size": 18.3}}}, {"quantity": "the film's gap, in eV", "methods_and_checks": ["Single points, in VASP unless another code is named, on r²SCAN+rVV10 structures that the learned potential PET-MAD searched, at 0 K with static nuclei. One-shot HSE06 is HSE06's energy and levels on r²SCAN+rVV10's orbitals, without self-consistency. The crystals' ionisation energies in HSE06, one-shot or self-consistent, against 9 from photoemission on oxides and GaN: 7% off on average (our mark is 10%), and 3 are too large in size; the changes between them are 71% off (mark 50%), and 24 of 27 go the right way. This missed our marks. A search with twice the effort, from another seed, found a lower form, by over 0.02 J/m², in 3 of 34 films with an ending or moved ions that keep their phase. The largest gain was 0.09 J/m², or 8% of their mean surface energy. The records give the forms so found, but a film with no such start may have missed as much. With hydrogen on the faces, the levels depend on which of several nearly tied arrangements is lowest. In 33 of our first 94 watered films with several forms, those within 0.1 eV of each other differed by over 0.5 eV in the vacuum's step, and by up to 1.9 eV, or 30% of an ionisation energy. One-shot gaps are wider than self-consistent ones by 10% in TiO2, 32% in CeO2, and within 5% of them in our other compounds that had both."], "members": [{"member": "n = 1", "note": "Its faces have over 11 μC/cm² of uncancelled charge.", "r²SCAN+rVV10": 3.98, "one-shot HSE06": 5.19, "HSE06": 5.12}, {"member": "n = 2", "r²SCAN+rVV10": 4.21, "one-shot HSE06": 5.33, "HSE06": 5.15}, {"member": "n = 3", "note": "Its faces have over 11 μC/cm² of uncancelled charge. It seems to have split into two opposed polar domains, so no shift is given.", "r²SCAN+rVV10": 4.3, "one-shot HSE06": 5.55, "HSE06": 5.45}], "agreement": {"margin": 0.05, "all methods": {"on_each_member's_sign": {"agree": 3, "disagree": 0}, "on_each_pair's_order": {"agree": 2, "disagree": 0, "too_close_to_tell": 1}}, "one-shot HSE06 against r²SCAN+rVV10": {"on_each_member's_sign": {"agree": 3, "disagree": 0}, "on_each_pair's_order": {"agree": 3, "disagree": 0}, "mean_difference": 1.19, "mean_absolute_difference_as_percent_of_the_mean_size": 28.7, "mean_absolute_difference_in_changes_between_members_as_percent_of_their_mean_size": 40.6}, "HSE06 against r²SCAN+rVV10": {"on_each_member's_sign": {"agree": 3, "disagree": 0}, "on_each_pair's_order": {"agree": 2, "disagree": 0, "too_close_to_tell": 1}, "mean_difference": 1.08, "mean_absolute_difference_as_percent_of_the_mean_size": 25.9, "mean_absolute_difference_in_changes_between_members_as_percent_of_their_mean_size": 65.6}}}, {"quantity": "the vacuum's level beside the polarisation's negative face, over that beside its positive one, in eV", "methods_and_checks": ["Single points, in VASP unless another code is named, on r²SCAN+rVV10 structures that the learned potential PET-MAD searched, at 0 K with static nuclei. One-shot HSE06 is HSE06's energy and levels on r²SCAN+rVV10's orbitals, without self-consistency. It hasn't been checked against measurements. A search with twice the effort, from another seed, found a lower form, by over 0.02 J/m², in 3 of 34 films with an ending or moved ions that keep their phase. The largest gain was 0.09 J/m², or 8% of their mean surface energy. The records give the forms so found, but a film with no such start may have missed as much. With hydrogen on the faces, the levels depend on which of several nearly tied arrangements is lowest. In 33 of our first 94 watered films with several forms, those within 0.1 eV of each other differed by over 0.5 eV in the vacuum's step, and by up to 1.9 eV, or 30% of an ionisation energy."], "members": [{"member": "n = 1", "note": "Its faces have over 11 μC/cm² of uncancelled charge.", "r²SCAN+rVV10": -1.03, "r²SCAN": -1.03, "PBEsol": -0.99, "LDA": -1.0}, {"member": "n = 2", "r²SCAN+rVV10": -0.95, "r²SCAN": -0.95, "PBEsol": -0.92, "LDA": -0.94}, {"member": "n = 3", "note": "Its faces have over 11 μC/cm² of uncancelled charge. It seems to have split into two opposed polar domains, so no shift is given.", "r²SCAN+rVV10": -0.65, "r²SCAN": -0.65, "PBEsol": -0.62, "LDA": -0.63}], "agreement": {"margin": 0.05, "all methods": {"on_each_member's_sign": {"agree": 3, "disagree": 0}, "on_each_pair's_order": {"agree": 3, "disagree": 0}}, "r²SCAN against r²SCAN+rVV10": {"on_each_member's_sign": {"agree": 3, "disagree": 0}, "on_each_pair's_order": {"agree": 3, "disagree": 0}, "mean_difference": 0.0, "mean_absolute_difference_as_percent_of_the_mean_size": 0.0, "mean_absolute_difference_in_changes_between_members_as_percent_of_their_mean_size": 0.0}, "PBEsol against r²SCAN+rVV10": {"on_each_member's_sign": {"agree": 3, "disagree": 0}, "on_each_pair's_order": {"agree": 3, "disagree": 0}, "mean_difference": 0.0333, "mean_absolute_difference_as_percent_of_the_mean_size": 3.8, "mean_absolute_difference_in_changes_between_members_as_percent_of_their_mean_size": 2.6}, "LDA against r²SCAN+rVV10": {"on_each_member's_sign": {"agree": 3, "disagree": 0}, "on_each_pair's_order": {"agree": 3, "disagree": 0}, "mean_difference": 0.02, "mean_absolute_difference_as_percent_of_the_mean_size": 2.3, "mean_absolute_difference_in_changes_between_members_as_percent_of_their_mean_size": 5.3}}}, {"quantity": "the polar shift in the film's middle, as a percentage of the crystal's", "methods_and_checks": ["Single points, in VASP unless another code is named, on r²SCAN+rVV10 structures that the learned potential PET-MAD searched, at 0 K with static nuclei. One-shot HSE06 is HSE06's energy and levels on r²SCAN+rVV10's orbitals, without self-consistency. It hasn't been checked against measurements. A search with twice the effort, from another seed, found a lower form, by over 0.02 J/m², in 3 of 34 films with an ending or moved ions that keep their phase. The largest gain was 0.09 J/m², or 8% of their mean surface energy. The records give the forms so found, but a film with no such start may have missed as much. With hydrogen on the faces, the levels depend on which of several nearly tied arrangements is lowest. In 33 of our first 94 watered films with several forms, those within 0.1 eV of each other differed by over 0.5 eV in the vacuum's step, and by up to 1.9 eV, or 30% of an ionisation energy."], "members": [{"member": "n = 1", "note": "Its faces have over 11 μC/cm² of uncancelled charge.", "r²SCAN+rVV10": 62.0}, {"member": "n = 2", "r²SCAN+rVV10": 109.0}, {"member": "n = 3", "note": "Its faces have over 11 μC/cm² of uncancelled charge. It seems to have split into two opposed polar domains, so no shift is given."}]}]}